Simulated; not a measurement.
{"formula": "PtSn3S8", "space_group": "R-3m", "property": "large polarons", "method": {"name": "r²SCAN+rVV10, by Fröhlich's model and Feynman's solution of it, from the band masses, the Born charges and the vibrations at Γ, with the response to a field in r²SCAN", "program": "dft", "known_error": "In our tests on six simple semiconductors and halides, the electrons' coupling lay within 20% of the value that follows from measurements in five (listed by Devreese, arXiv:cond-mat/0004497) and was half of it in CuCl (whose measured phonon we took from memory), and holes, edges of d or f bands and compounds of Pb, Bi or Po weren't tested."}, "notes": ["Spin–orbit coupling is left out. Where an edge is made of the levels of Pt or Sn, other than s levels, it can change that carrier's mass severalfold, and the other values change with the mass.", "Masses are in electron masses, at the polar phonons' energy from each band edge, and α is the Fröhlich coupling. The model leaves out short-range forces, which can trap a carrier whatever its α.", "Here k is in the reciprocal vectors of the cell that is given.", "The remaining notes are on the crystal's structure and ground state.", "The gap in r²SCAN+rVV10 is typically 20 to 30% too narrow, by our tests."], "caution": "Some of these results are doubtful; see the notes after them.", "structure": {"cell": {"a": 7.252, "c": 17.768}, "sites": [["Pt", "3a", 0, 0, 0], ["Sn", "9e", 0.5, 0, 0], ["S", "6c", 0, 0, 0.2502], ["S", "18h", 0.1565, 0.8435, 0.0778]], "relaxed_in": "r²SCAN+rVV10", "starting_structure": "a calculated one from the Alexandria database"}, "values": {"electron_frohlich_coupling": 0.783, "electron_polaron_binding_meV": 24, "electron_polaron_mass_m_e": 0.53, "hole_frohlich_coupling": 1.26, "hole_polaron_binding_meV": 40, "hole_polaron_mass_m_e": 1.4, "mean_longitudinal_polar_phonon_meV": 31}, "ground_state": {"method": "r²SCAN+rVV10", "program": "dft", "energy_above_hull_meV_per_atom": 15, "magnetic_order": "none"}, "notes_on_the_results": {"notes": ["ε∞ is 7.09 and ε₀ is 12.0, and 1/ε∞ − 1/ε₀, as a mean over directions, is 0.0540. The longitudinal polar modes that screen most lie between 14 and 41 meV.", "Electrons, at the zone-boundary point k = (0, 0.5, 1): the conductivity mass is 0.46, and α uses ⟨√m⟩² = 0.47. Summed over the polar modes, α is 0.78, and with a mean phonon of 31 meV the length √(ħ/2mω) is 16.3 Å. The polaron is bound by 24.3 meV, and its mass is 0.53.", "Holes, at Γ: the conductivity mass is 1.0, and α uses ⟨√m⟩² = 1.2. Summed over the polar modes, α is 1.26, and with a mean phonon of 31 meV the length √(ħ/2mω) is 10.2 Å. The polaron is bound by 40.0 meV, and its mass is 1.4. With the band's anisotropy, the coupling is taken to add to the polaron's mass as α = 1.46 would in a round band. By direction and band, the masses run from about 0.50 to 1.9 or more, so one mass stands for them only roughly.", "With so narrow a calculated gap, ε∞ and a light band's mass can be far off, and the polarons' values with them."]}, "run_times": {"this_property": ["r²SCAN+rVV10 finite-difference Γ-point phonons with their ground state (12 atoms, 108 k-points): 60 s on 16 vCPUs (AMD EPYC).", "r²SCAN DFPT permittivity and Born charges with their ground state (12 atoms, 108 k-points, further k-points of its own for the field's response): 37 s on 16 vCPUs (AMD EPYC).", "r²SCAN+rVV10 single point with band energies, 2 runs (12 atoms, 50 k-points): 7 s (bands at 56 k-points) and 9 s (bands at 98 k-points) on 16 vCPUs (AMD EPYC).", "Together these used 30 vCPU-minutes."]}}